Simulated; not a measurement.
{"reaction": "GeCl3(NMe2) → GeHCl3 + MeN=CH2", "what": "β-Hydride elimination from NMe2 in trichloro(dimethylamino)germane, in the gas", "ligands": {"NMe2": "dimethylamido"}, "about": "Each species is calculated as one uncharged molecule in vacuum, in its lowest form found, whatever its form in a real solid, liquid or vapour. Molecules are chosen to fill series, and some have never been made.", "series": ["β-Hydride elimination from NMe2 in MCl3(NMe2), in the gas", "β-Hydride elimination from X in GeCl3X, in the gas", "β-Hydride elimination from NMe2 in Ge(NMe2)Z3, in the gas"], "method": {"program": "The DFT code, in Gaussian basis sets, with all electrons and scalar relativity (X2C).", "structures": "Shapes, conformers and spins were searched with the learned potential OrbMol-v2. The lowest few of each spin were then relaxed in PBE0-D3(BJ), which also gave the harmonic vibrations. That used x2c-TZVPPall on C and H, and the energies' basis on other atoms.", "energies": "Single points on those structures, each with a search for lower electronic states, in x2c-TZVPPall (quadruple zeta from K on) with added diffuse functions, and with no counterpoise correction. Open shells are unrestricted, and so is a singlet where that lowers it. Each species has the spin that is lowest in ωB97M-V, which is the main method. ωB97M(2) is a double hybrid.", "CCSD(T)": "On restricted Hartree–Fock orbitals, in x2c-TZVPPall, plus MP2's change on going to x2c-QZVPPall with added diffuse functions. Hf to Hg instead have cc-pwCVTZ-PP and cc-pwCVQZ-PP, with core potentials. The valence is correlated, with any shells just under it, and the rest is frozen. It isn't extrapolated to a complete basis.", "thermal_terms": "An ideal gas at 1 bar, of rigid rotors with PBE0-D3(BJ)'s unscaled harmonic vibrations. The entropy of modes under about 100 cm⁻¹ is damped by Grimme's formula. Only one conformer counts, so entropies and free energies of floppy molecules are rough. All the methods share these terms, and the spin–orbit shift.", "charges_and_bond_orders": "Intrinsic charges and spin populations come from the DFT code's own form of intrinsic atomic orbitals, and bond orders are Wiberg–Mayer indices in similar orbitals.", "spin_orbit_coupling": "Only degenerate radicals' first-order lowering is counted, from their PBE0 orbitals, or for a free atom from the DFT code's built-in PBE atom."}, "check_against_measurements": "This kind of step is unchecked, as the check had no such case. On 16 measured enthalpies of reductive elimination (of H2, CH4, SiH4 or a halogen, mostly from groups 13 and 14), ωB97M-V is off by a mean of 11 kJ/mol (3.7%), and passes the marks that were set beforehand.", "check_of_the_search": "Of 139 random reactions that were searched again, with 2.5 times the effort and other random starts, 0 of 263 species and 2 of 32 saddles came out over 4 kJ/mol lower. The largest fall in a barrier was 41 kJ/mol (13%). The reaction enthalpies moved by a mean of 0.1 kJ/mol (0.04%). That leaves out 1 whose repeat hadn't ended.", "products_less_reactants": {"enthalpy_at_298_K_kJ_per_mol": {"ωB97M-V": 117.6, "PBE0-D3(BJ)": 126.5, "r²SCAN-D4": 120.2, "ωB97M(2)": 121.6, "CCSD(T)": 118.1}, "agreement": "The 5 values agree on its sign. They span 9 kJ/mol, or 8% of ωB97M-V's.", "its_parts_kJ_per_mol": {"ωB97M-V electronic energy": 134.1, "spin–orbit shift": 0.0, "PBE0-D3(BJ) zero-point energy": -16.7, "heating to 298 K": 0.2}, "PBE0-D3(BJ)_entropy_at_298_K_J_per_mol_K": 164, "ωB97M-V_Gibbs_energy_at_1_bar_kJ_per_mol": {"298 K": 69, "500 K": 34, "700 K": -1}, "D3(BJ)_dispersion's_part_of_PBE0's_value_kJ_per_mol": 15.3}, "barrier": {"path": "One step, in the reactant's spin, in which a hydrogen moves from the ligand's β carbon to the centre, through a four-membered ring. No other mechanism was searched, and one may be faster.", "search": "It's the lowest found in 16 tries with the learned potential OrbMol-v2, refined in PBE0-D3(BJ). It was followed downhill to both sides in PBE0-D3(BJ) too.", "check_against_measurements": "This reaction counts as unchecked, as the check had too few cases like it. A check on 9 measured activation energies (of β-hydride elimination from alkyls of B, Al and Ga, and of the decay of SiH4, Si2H6 and GeH4) missed its marks, as only 5 gave a saddle in PBE0. With ωB97M-V added for such saddles, 9 of the same cases give one, and ωB97M-V is off by a mean of 10 kJ/mol (6.3%), and most on Si2H6, whose saddle lies under its products. Its changes between like molecules are 83% off, and too few are clear for a verdict.", "from_the_separate_reactants_to_the_saddle_without_tunnelling": {"enthalpy_at_298_K_kJ_per_mol": {"ωB97M-V": 308.1, "PBE0-D3(BJ)": 298.0, "r²SCAN-D4": 287.1, "ωB97M(2)": 313.8, "CCSD(T)": 313.3}, "agreement": "The 5 values agree on its sign. They span 27 kJ/mol, or 9% of ωB97M-V's.", "its_parts_kJ_per_mol": {"ωB97M-V electronic energy": 324.3, "spin–orbit shift": 0.0, "PBE0-D3(BJ) zero-point energy": -15.7, "heating to 298 K": -0.5}, "PBE0-D3(BJ)_entropy_at_298_K_J_per_mol_K": 3, "ωB97M-V_Gibbs_energy_at_1_bar_kJ_per_mol": {"298 K": 307, "500 K": 307, "700 K": 308}, "D3(BJ)_dispersion's_part_of_PBE0's_value_kJ_per_mol": -1.1}, "saddle_in_PBE0-D3(BJ)": {"imaginary_wavenumber_cm⁻¹": 986, "breaking": [{"bond": "C–H", "length_Å": 1.776, "order": 0.26}, {"bond": "Ge–N", "length_Å": 1.933, "order": 0.59}], "forming": [{"bond": "Ge–H", "length_Å": 1.737, "order": 0.48}], "moving_hydrogen's_intrinsic_charge_e": -0.16, "centre's_intrinsic_charge_e": 1.01, "atoms_Å": "Ge 0.000 0.000 0.000; Cl 0.954 -0.574 1.859; Cl -2.077 0.113 -0.646; Cl 0.283 2.159 0.265; C 2.692 0.058 -1.270; N 1.291 -0.257 -1.415; C 0.850 -1.447 -1.768; H 3.283 -0.539 -1.967; H 3.044 -0.118 -0.248; H 2.841 1.112 -1.501; H -0.091 -1.711 -0.285; H -0.151 -1.546 -2.172; H 1.548 -2.253 -2.004"}}, "rates": {"method": "Transition-state theory for this one path, with no tunnelling or recrossing. It's capped where the step or its reverse would outrun the collisions of hard spheres 5 Å across. It's the forward rate alone, in the high-pressure limit, so a small molecule at a reactor's pressure can be far slower, and a surface far faster. The rates aren't checked against measurements, and an error of 10 kJ/mol changes one 8-fold at 300 °C. The methods share their entropies, whose error can be tenfold too, and isn't in the spread.", "200 °C": {"log10_of_the_rate_per_s": {"ωB97M-V": -20.9, "PBE0-D3(BJ)": -19.8, "r²SCAN-D4": -18.6, "ωB97M(2)": -21.6, "CCSD(T)": -21.5}, "spread_across_methods_in_powers_of_ten": 3.0, "in_ωB97M-V": {"set_by": "the saddle", "ΔH_kJ_per_mol": 308, "log10_of_the_prefactor_of_exp(−ΔH/RT)_per_s": 13.1}}, "300 °C": {"log10_of_the_rate_per_s": {"ωB97M-V": -14.9, "PBE0-D3(BJ)": -14.0, "r²SCAN-D4": -13.0, "ωB97M(2)": -15.5, "CCSD(T)": -15.4}, "spread_across_methods_in_powers_of_ten": 2.4, "in_ωB97M-V": {"set_by": "the saddle", "ΔH_kJ_per_mol": 308, "log10_of_the_prefactor_of_exp(−ΔH/RT)_per_s": 13.1}}, "400 °C": {"log10_of_the_rate_per_s": {"ωB97M-V": -10.7, "PBE0-D3(BJ)": -9.9, "r²SCAN-D4": -9.1, "ωB97M(2)": -11.2, "CCSD(T)": -11.1}, "spread_across_methods_in_powers_of_ten": 2.1, "in_ωB97M-V": {"set_by": "the saddle", "ΔH_kJ_per_mol": 308, "log10_of_the_prefactor_of_exp(−ΔH/RT)_per_s": 13.1}}}, "species": [{"species": "GeCl3(NMe2)", "name": "trichloro(dimethylamino)germane", "formula": "C2H6Cl3GeN", "spin": "singlet", "starts_relaxed": {"by the learned potential": 16, "by DFT, until clearly higher": 1}, "in_PBE0-D3(BJ)": {"bonds_to_the_centre": [{"ligand": "Cl", "count": 1, "distances_Å": {"Ge–Cl": 2.145}, "bond_order": 0.83, "relaxed_force_constant_N_per_m": 238, "ligand's_intrinsic_charge_e": -0.31}, {"ligand": "Cl", "count": 2, "distances_Å": {"Ge–Cl": 2.123}, "bond_order": 0.89, "relaxed_force_constant_N_per_m": 264, "ligand's_intrinsic_charge_e": -0.28}, {"ligand": "NMe2", "count": 1, "distances_Å": {"Ge–N": 1.799}, "bond_order": 0.88, "relaxed_force_constant_N_per_m": 343, "ligand's_intrinsic_charge_e": -0.23}], "angles_degrees": {"Cl–Ge–Cl": [107, 110], "Cl–Ge–N": [109, 114]}, "centre's_charge_e": {"intrinsic": 1.11, "Bader": 2.03}, "dipole_moment_D": 2.66, "highest_filled_level_eV": -7.3, "orbital_gap_eV": 5.75, "zero_point_energy_kJ_per_mol": 228.1, "entropy_at_298_K_J_per_mol_K": 425, "strongest_harmonic_infrared_bands_[cm⁻¹,km/mol]": [[430, 86], [450, 88], [987, 92], [1220, 60], [3000, 117]], "atoms_Å": "Ge 0.000 0.000 0.000; Cl 0.564 -0.898 1.864; Cl -2.095 -0.268 -0.216; Cl 0.441 2.072 0.144; C 2.260 -0.418 -1.549; N 0.841 -0.691 -1.433; C 0.485 -2.045 -1.811; H 2.559 -0.543 -2.594; H 2.874 -1.091 -0.936; H 2.477 0.611 -1.262; H -0.590 -2.199 -1.714; H 0.751 -2.200 -2.860; H 1.004 -2.804 -1.211"}}, {"species": "GeHCl3", "name": "trichlorogermane", "formula": "HCl3Ge", "spin": "singlet", "starts_relaxed": {"by the learned potential": 16, "by DFT, until clearly higher": 3}, "in_PBE0-D3(BJ)": {"bonds_to_the_centre": [{"ligand": "H", "count": 1, "distances_Å": {"Ge–H": 1.516}, "bond_order": 0.87, "relaxed_force_constant_N_per_m": 286, "ligand's_intrinsic_charge_e": -0.07}, {"ligand": "Cl", "count": 3, "distances_Å": {"Ge–Cl": 2.123}, "bond_order": 0.9, "relaxed_force_constant_N_per_m": 267, "ligand's_intrinsic_charge_e": -0.28}], "angles_degrees": {"Cl–Ge–Cl": [108], "Cl–Ge–H": [110, 111]}, "centre's_charge_e": {"intrinsic": 0.92, "Bader": 1.84}, "dipole_moment_D": 1.48, "highest_filled_level_eV": -9.39, "orbital_gap_eV": 7.68, "zero_point_energy_kJ_per_mol": 32.2, "entropy_at_298_K_J_per_mol_K": 329, "strongest_harmonic_infrared_bands_[cm⁻¹,km/mol]": [[178, 7], [416, 12], [444, 189], [702, 101], [2209, 36]], "atoms_Å": "Ge 0.000 0.000 0.000; H 1.104 -0.833 -0.620; Cl 0.609 2.025 0.188; Cl -0.490 -0.735 1.931; Cl -1.747 -0.065 -1.206"}}, {"species": "MeN=CH2", "name": "N-methylmethanimine", "formula": "C2H5N", "smiles": "C=NC", "spin": "singlet"}], "run_times": ["search over shapes, conformers and spins, with the learned potential OrbMol-v2, 3 runs (5 to 13 atoms): 15 to 47 s each on 4 vCPUs (AMD EPYC).", "PBE0-D3(BJ) relaxations and vibrations, in the DFT code (13 atoms): 153 s on 8 vCPUs (AMD EPYC).", "single points in four functionals, with PBE0's charges and bond orders, in the DFT code, 2 runs (13 atoms): 85 to 120 s each on 8 vCPUs (AMD EPYC).", "PBE0-D3(BJ) relaxations and vibrations, in the DFT code, 2 runs (5 to 8 atoms): 34 to 222 s each on 4 vCPUs (AMD EPYC).", "single points in four functionals, with PBE0's charges and bond orders, in the DFT code, 2 runs (5 to 8 atoms): 23 to 49 s each on 4 vCPUs (AMD EPYC).", "CCSD(T) in a triple-zeta basis, and MP2 in a quadruple-zeta one, in the DFT code, 2 runs (13 atoms): 178 to 193 s each on 16 vCPUs (AMD EPYC).", "CCSD(T) in a triple-zeta basis, and MP2 in a quadruple-zeta one, in the DFT code, 2 runs (5 to 8 atoms): 6 to 20 s each on 8 vCPUs (AMD EPYC).", "search for the saddle point, with the learned potential OrbMol-v2 (13 atoms): 147 s on 4 vCPUs (AMD EPYC).", "PBE0-D3(BJ) saddle search and vibrations, in the DFT code (13 atoms): 561 s on 8 vCPUs (AMD EPYC)."]}